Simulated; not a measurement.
{"formula": "RbBiCu2Cl6", "space_group": "R-3", "property": "refractive index and optical absorption", "method": {"name": "r²SCAN with spin–orbit coupling, by independent particles, with the shift that would give HSE06's gap without the coupling, and without excitons, local fields or phonons", "program": "dft", "known_error": "In our tests it missed 15 measured gaps of compounds of Tl, Pb or Bi by 0.4 eV on average, mostly too low, and eight refractive indices were 4% too high."}, "notes": ["Each transition is smeared by 0.1 eV, which limits how well an onset is placed.", "The remaining notes are on the crystal's structure and ground state.", "r²SCAN binds monovalent Cu in halides too weakly against divalent Cu and the metal, by 0.3 to 0.5 eV for each Cu atom in our tests against measurement. So it makes the real CuCl, CuBr and CuI unstable, and halides with less Cu too stable.", "r²SCAN+rVV10 puts Cu's and Ag's filled d levels too high, so such a compound's gap is typically 1 to 2 eV too narrow, and can close.", "With spin–orbit coupling a gap in r²SCAN+rVV10 is usually too narrow, so it needn't be nearer the real one than the gap without."], "values": {"refractive_index_at_long_wavelengths": 1.92, "electronic_permittivity": 3.68, "refractive_index_at_589_nm": 2.08, "refractive_index_at_589_nm_by_polarisation": {"across c": 2.17, "along c": 1.88}, "birefringence_at_long_wavelengths": 0.188, "birefringence_at_589_nm": 0.29, "abbe_number": null, "onset_of_direct_absorption_at_1_per_μm_eV": 2.7, "onset_above_band_gap_eV": 0.06, "onset_of_direct_absorption_at_10_per_μm_eV": 2.79, "direct_absorption_at_589_nm_per_μm": 0, "efficiency_of_an_ideal_solar_cell_0.5_μm_thick_by_direct_absorption_percent": 8.4}, "structure": {"cell": {"a": 6.847, "c": 22.061}, "sites": [["Rb", "3a", 0, 0, 0], ["Bi", "3b", 0, 0, 0.5], ["Cu", "6c", 0, 0, 0.2293], ["Cl", "18f", 0.0037, 0.3519, 0.9035]], "relaxed_in": "r²SCAN+rVV10", "starting_structure": "a calculated one from the Alexandria database"}, "ground_state": {"method": "r²SCAN+rVV10", "program": "dft", "energy_above_hull_meV_per_atom": 72, "magnetic_order": "none"}, "notes_on_the_results": {"notes": ["Every transition is moved up by 1.24 eV, which without the coupling would make the least direct gap 3.57 eV, as in HSE06. The coupling narrows r²SCAN's least direct gap by 0.86 eV, to 1.47 eV, which the shift makes 2.70 eV. It narrows r²SCAN's band gap by 0.86 eV, and the same change turns the 3.50 eV in HSE06 into 2.64 eV.", "The polarisations' onsets lie close together: their spread, from where one reaches 1 per μm to where all do, is 0.03 eV.", "Up to 10 eV, the mean ε₂, smoothed by 0.1 eV, has 5 peaks, of which the lowest in energy and the most prominent are 4.6 at 3.0 eV, 2.7 at 5.3 eV, 3.4 at 7.1 eV and 3.9 at 8.4 eV.", "The mean index rises by 0.2713 from 656 to 486 nm, for an Abbe number of 4.0, which doesn't count, since the crystal absorbs at or near those wavelengths.", "Sunlight (AM1.5G) offers 4.6 mA/cm² above the band gap of 2.64 eV, of which a film 500 nm thick on a mirror, with no reflection at its front, absorbs 3.9 by direct transitions. With only the radiative loss of a perfect absorber with that gap, a film's efficiency would be 8.4%.", "Without the coupling, by the same functional and shift, absorption would reach 1 per μm at 3.57 eV, which is 0.07 eV above its band gap of 3.50 eV; the spread between polarisations would be 0.20 eV; the index at 589 nm would be 1.93; the Abbe number would be 14.7; a film's efficiency would be 1.0%."]}, "run_times": {"this_property": ["r²SCAN single point, 2 runs (10 atoms): 6 s (36 k-points) and 26 s (196 k-points) on 4 vCPUs (Intel Xeon).", "r²SCAN single point with band energies, 2 runs (10 atoms, 36 k-points): 11 s (bands at 26 k-points) and 33 s (bands at 50 k-points) on 4 vCPUs (Intel Xeon).", "HSE06 single point with band energies (10 atoms, 36 k-points, bands at 4 k-points): 26 s on 16 vCPUs (Intel Xeon).", "r²SCAN+SOC single point with band energies (10 atoms, 36 k-points, with a search for the band edges over many further k-points): 8 s on 16 vCPUs (Intel Xeon).", "r²SCAN+SOC single point with independent-particle optics (10 atoms, 81 k-points, 2,187-point k-mesh for the optics, 210 bands): 12 min on 16 vCPUs (Intel Xeon).", "r²SCAN single point with independent-particle optics (10 atoms, 81 k-points, 2,187-point k-mesh for the optics, 105 bands): 73 s on 16 vCPUs (Intel Xeon).", "r²SCAN single point with independent-particle optics (10 atoms, 4×4×4 k-mesh, 105 bands, k·p interpolation between the k-points): 83 s on 4 vCPUs (Intel Xeon).", "Together these used 3.7 vCPU-hours."]}}